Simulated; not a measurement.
{"formula": "Mg2Ti3O8", "space_group": "P6_3mc", "property": "point defect", "of": {"defect": "Ho on Mg's site", "site": ["Mg", "2b", "1/3", "2/3", 0.3931]}, "method": {"name": "r²SCAN supercell at one k-point, searched from several starting structures in PBEsol, relaxed in VASP, given its energies by single points in our DFT code, corrected for its size, and set against HSE06's band edges, with the 4f electrons of Ho held in the core, as many as Ho³⁺ has", "program": "VASP 6.6.1 for the supercells' structures, with our DFT code for their energies, our DFT code for the band edges and the permittivity, and pydefect 0.10.1 for the correction", "known_error": "This sort of defect wasn't checked systematically, but donors' levels deeper than 0.1 eV were 0.4 eV from measured ones on average, and anion vacancies' 0.6 eV; any level at which the 4f shell of Ho gains or loses an electron is missing, and so is any charge that needs one; formation energies were 0.5 eV off for Schottky and Frenkel pairs, nearly all in halides, and a like calculation of neutral oxygen vacancies was 0.8 eV off. All those tests but the oxygen vacancies' had VASP's energies for the supercells, and not our DFT code's. The cells weren't relaxed again in our DFT code, which would usually change the energies only slightly."}, "notes": ["Charges from +1 to −1 were calculated, in a supercell of 78 atoms whose images lie 10.2 Å apart. There, at one mean-value k-point, away from Γ, VASP relaxed eleven defect structures with PBEsol, and then, with r²SCAN, the best at each charge that the defect held. A relaxation stops, often at its first step in the second functional, once it is predicted to gain under 4 meV more in the first or 8 meV in the second, and that gain is counted. One that runs out of steps may have up to 50 meV left. The size correction (after Kumagai and Oba) uses a static permittivity of 8 to 83 by axis. Of two sites it is on the one that is lowest at a charge of +1, by 0.23 eV in PBEsol. Its other charges were started only there, and on another site its levels may differ.", "Only the nearest neighbours are listed, so longer bonds may be left out. In such a compound of Ti, HSE06's gap may be too wide as well as too narrow, and the levels' depths err with it. The edges' error also passes into the formation energies of charged states, and of those with a shallow or localised carrier.", "The remaining notes are on the crystal's structure and ground state.", "In a wide-gap oxide of Ti, V, Nb, Ta, Mo or W, the gap in r²SCAN is typically 0 to 15% below the measured edge of absorption, by our tests."], "caution": "Some of these results are doubtful; see the notes after them.", "values": {"host_band_gap_eV": 4.39, "stable_charges": [1], "further_charges_may_be_stable": true, "transition_levels": [], "formation_energy_with_fermi_level_at_valence_band_top_eV": {"+1": -3.57}, "formation_energy_with_fermi_level_in_mid_gap_eV": -1.38, "growth_for_these_energies": {"favours_the_defect": "most", "chemical_potentials_from_elements_at_0_K_eV": {"Ho": -4.53, "Mg": -2.37}, "in_equilibrium_with": ["the phases into which the crystal would decompose, in its place", "solid MgTi₂O₅ from the Materials Project", "solid MgTiO₃ from the Materials Project", "solid Ho₃Ti₄O₁₂ (structure by analogy)", "solid Mg₁₁Ti₂₅O₆₀ from the Materials Project"]}}, "structure": {"cell": {"a": 5.915, "c": 9.341}, "sites": [["Mg", "2b", "1/3", "2/3", 0], ["Mg", "2b", "1/3", "2/3", 0.3931], ["Ti", "6c", 0.1628, 0.8372, 0.6726], ["O", "2a", 0, 0, 0.0649], ["O", "2b", "1/3", "2/3", 0.7856], ["O", "6c", 0.1634, 0.8366, 0.2713], ["O", "6c", 0.4811, 0.5189, 0.5503]], "relaxed_in": "r²SCAN", "starting_structure": "a calculated one from the Materials Project"}, "ground_state": {"method": "r²SCAN", "program": "our DFT code", "energy_above_hull_meV_per_atom": 48, "magnetic_order": "none"}, "notes_on_the_results": {"notes": ["Aligned by the mean electrostatic potential, HSE06's valence-band top lies 0.69 eV below r²SCAN's, and its conduction-band bottom 0.55 eV above r²SCAN's, whose gap is 3.15 eV with the supercell's settings. Unless it is said below, a deep level stays put while those edges move, so its depth changes by that edge's shift.", "The formation energies and levels are from single points in our DFT code with r²SCAN, at the same k-point, on the structures that VASP relaxed: the perfect cell's and the defect's at a charge of +1, and also as the trapped electron distorts it. The elements' energies are our DFT code's too, as the chemical potentials are. The structures, the spins, the orbitals that decide which states count and the relaxation that follows a capture are VASP's. So are r²SCAN's own gap and band edges above, and the energy by which the perfect crystal traps a carrier, which therefore compares only roughly with the energies here. Our DFT code holds the 4f electrons of Ho in the core too, with an f projector that was set by agreement with VASP.", "It isn't known whether the defect can turn negative.", "At a charge of +1, it has 6 O at 2.18 to 2.24 Å, where Mg had 6 O at 2.08 to 2.11 Å. At a charge of 0 the defect has the localised electron. 46% of its orbital is on one Ti, with 24% on another Ti nearby. The first Ti's 6 bonds to O, of 1.92 to 2.06 Å, lengthen by between 0.01 and 0.08 Å.", "These energies put the crystal 48 meV per atom above its competing phases of other formulas, so it is taken as level with them, which narrows the chemical potentials' range or fixes them.", "The following capture's numbers are only for information, and aren't settled, since the energy of one of its two charges isn't. At a charge of 0 the defect can capture a hole from the valence-band top, which frees 3.86 eV. The atoms then move, by 1.0 amu^½ Å in mass-weighted distance, and give 0.77 eV to phonons, so the emission peaks at 3.09 eV. Of that relaxation, 0.41 eV is the correction for the cell's size, mostly for the ions' polarisation beyond it. The motion and its forces are only those within the cell. By the forces that set off that motion, the phonons' mean energy is 75 meV, and so the Huang–Rhys factor is 10. That makes the band 0.57 eV wide at half its height in the cold, and 0.60 eV at 300 K. The two states' parabolas cross 3.1 eV up, which is the classical barrier to capture without light. Any error in HSE06's gap passes into these energies.", "The 4f electrons of Ho are held in the core, so any band edge, level or trapping that they would bring is left out. At a charge of −1 the extra electrons spread widely from each of the search's usual starting structures that settled in PBEsol, whose conduction band lies too low. So four distorted starting structures were relaxed again at a k-point where that band lies 0.14 eV higher. None gave a settled structure with those electrons localised in the gap. A DX centre isn't ruled out.", "An electron traps itself beside it by 0.56 eV, and in the perfect crystal by 0.52 eV, both by VASP, so the defect hardly binds it, and the energy and levels at a charge of 0 aren't counted.", "These numbers aren't settled, and are only for information. With the Fermi level at the valence-band top, the formation energy came out at 0.29 eV at a charge of 0. A localised carrier's energy is from an orbital of the distorted cell without it, and moves with its band edge from r²SCAN to HSE06. Counted from the valence-band top, the runs put the level (+1/0) at 3.86 eV.", "O₂ is taken as no richer than at 1000 K and 1 bar, and all else is at 0 K. With the Fermi level less than 3.57 eV above the valence-band top its energy is below zero, so it would form until it had pushed the Fermi level back.", "The remaining notes are on the crystal's structure and ground state.", "Learned potentials relaxed some other structures of this formula and put them higher, and DFT didn't calculate them, so one may still be lower."]}, "run_times": {"this_property": ["Our DFT code, r²SCAN single point (26 atoms, 48 k-points): 7 s on 4 vCPUs (Intel Xeon 6975P-C).", "Our DFT code, HSE06 single point with band energies (26 atoms, 32 k-points, bands at 1 k-point): 62 s on 16 vCPUs (AMD EPYC).", "Our DFT code, r²SCAN single point with band energies (26 atoms, 75 k-points, bands at 4 k-points): 15 s on 4 vCPUs (Intel Xeon 6975P-C).", "Our DFT code, r²SCAN DFPT Γ-point phonons, permittivity and Born charges with their ground state (26 atoms, 48 k-points, further k-points of its own for the field's response): 72 s on 16 vCPUs (AMD EPYC).", "pydefect, finite-size charge corrections, 18 runs: 2 to 3 s each on 4 vCPUs, summing to 40 s.", "Our DFT code, r²SCAN single point, 2 runs (78 atoms, 1 k-point, charged cell): 14 to 15 s each on 16 vCPUs (Intel Xeon).", "Our DFT code, r²SCAN single point (78 atoms, 1 k-point): 36 s on 4 vCPUs (Intel Xeon).", "Our DFT code, r²SCAN single point with band energies (26 atoms, 75 k-points, bands at 13 k-points): 15 s on 4 vCPUs (Intel Xeon).", "Its runs, timed or not, include those on the perfect crystal, and any on an element, but not those behind its hull of competing phases."]}}